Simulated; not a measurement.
{"film": "amorphous Ga–Zn oxide (Ga:Zn = 5:1)", "defect": "an oxygen vacancy", "method": "Plane-wave PAW DFT in VASP 6.6.1, with the potentials In_d, Ga_d_GW, Zn, O and H, at 450 eV, in a periodic amorphous cell of about 72 metal atoms, made self-consistent at the one k-point (¼, ¼, ¼). Each run begins with a rough one in PBEsol, which in a charged cell gives a BRMIX warning, as it starts from neutral atoms. Every run is a single point at a structure that r²SCAN relaxed in our DFT code, in a cell that a learned potential had quenched. A defect's structure is a minimum from a search about one site. It needn't be the lowest there, nor its charge the stable one. The cell has one defect for about 100 O, and a uniform background cancels any charge. Its O are matched to the perfect film's by the least movement, which also names any vacant site, and a distance from the defect is from the nearest of that site and its H. The O K edge is the absorption of X-rays by one O's 1s electron, in the dipole approximation, as the mean of three polarisations. The cell is made self-consistent, without spin, with a whole 1s electron or half of one taken from that O and from the cell, in the meta-GGA r²SCAN or LAK. With that density held, the empty levels are found at four special k-points. A line's energy is its level, plus the cost in total energy of the whole hole in the same functional, plus one constant for each method, which puts crystalline ZnO's highest peak at 537.6 eV, the median of seven published spectra, which span 1.1 eV. Lines are Gaussians, 1 eV wide at half height, and there are no vibrations or excitations of a second electron. Everything is for 528 to 548 eV. The edge is where the cross-section first reaches 0.25 Mb, the mean energy is weighted by it, and a peak is a maximum that stands out by 3% of the highest. An initial-state shift is the depth of r²SCAN's 1s level with no hole, less the mean in the perfect cell. For that, the levels of the half of the atoms that lie furthest from the defect are aligned with the perfect cell's. The O is the hydroxyl's, or at a vacancy the one within 4 Å whose level the vacancy changes most, up or down. It's compared with the O at the same site of the perfect film. A film's spectrum would be the mean over all its O. In, Ga and Zn count as bonded to O within 2.65, 2.35 and 2.5 Å, and to H within 2.45, 2.2 and 2.25, and H to O within 1.3.", "film's_making": "The film is modelled by 8 cubic, periodic and stoichiometric cells of 174 atoms, with no surface and no hydrogen of their own. A learned potential cooled each from a melt, at 10 K/ps from 1,900 to 700 K, at no pressure. r²SCAN relaxed the cells to zero pressure, though a cube keeps a shear stress of about 1 GPa, and aged them: it put a vacancy (neutral, and +2) or a proton at each O, or a hydride beside each metal atom, relaxed, undid that and relaxed again, and kept any form that was over 0.04 eV lower with no O–O or metal–metal bond. A wider search can still find lower ones. A sputtered or ALD film isn't made so, and its structure may differ.", "known_errors": "At three sites in r²SCAN with a whole hole, a 3×3×3 mesh in place of the four k-points changed the cross-section by 1% on average, and moved the edge and peaks by at most 0.1 eV, though a faint peak can come or go. No larger cell was tried, and no second code has repeated a spectrum.", "lab_check": "Six measured peaks of crystalline β-Ga₂O₃, In₂O₃ and Mg(OH)₂ were compared with our nearest ones. On the scale that we had fixed beforehand, from the highest peaks of ZnO and MgO, r²SCAN's with a whole hole were 1.0 eV off on average, or 30% of the peaks' spacing, which misses our bar of 15%. That matched different peaks of MgO, so after seeing the spectra we set the scale here on ZnO alone. On it the miss is 0.5 eV (15%) with a whole hole in either functional, which is no fresh test. Half a hole does as well on the oxides, but gives no separate first peak in the hydroxide. The heights weren't checked, and we found no measured spectrum of a film like these or of a defect.", "series": "O K edges: oxygen vacancies in amorphous Ga–Zn oxide (Ga:Zn = 5:1)", "cell": {"name": "cell 3, site 147", "atoms_with_no_defect": "Ga60 Zn12 O102", "side_Å": 12.83, "film's_density_g/cm³": 5.2}, "charge": "0", "metals_about_the_vacant_site_in_the_perfect_film": "Ga3Zn", "atoms_within_4_Å_of_the_defect_or_described_below,_by_their_numbers_in_this_cell,_xyz_in_Å": "the vacant site: 0.00 0.00 0.00; Ga 54: -0.86 0.90 0.95; Ga 13: 0.38 -1.20 1.30; Ga 39: 1.12 1.48 -0.88; O 111: -2.46 -0.10 0.49; O 86: -0.59 2.44 -0.13; Zn 64: -2.14 -0.98 -1.30; O 140: -1.10 -2.43 0.77; O 108: 0.08 1.26 -2.50; O 115: 1.95 1.86 0.85; O 118: 2.50 0.24 -1.51; O 80: 1.75 -0.45 2.48; O 168: 1.92 -2.31 0.85; O 117: -0.95 -1.04 2.85; O 155: -1.15 1.58 2.66; O 124: -1.17 -1.65 -2.83; Ga 28: -2.60 -1.56 1.81; O 172: -2.82 0.73 -2.02; O 81: 1.48 -2.54 -2.08; Ga 20: 1.88 1.51 2.74; Ga 17: -1.68 1.93 -2.68; Ga 37: 3.22 -1.39 1.86; Ga 51: 2.98 -1.43 -2.20; O 103: 2.20 2.88 -1.67", "O": "atom 172", "is": "the most changed O within 4 Å", "neighbours_(and_how_many_O_each_metal_has)": "Ga at 1.78 Å (4 O), Zn at 1.95 Å (5 O), Zn at 1.97 Å (4 O)", "from_the_defect_Å": 3.54, "in_the_perfect_film": "Ga at 1.82 Å (4 O), Zn at 1.99 Å (5 O), Zn at 2.04 Å (6 O), Ga at 2.29 Å (5 O)", "moved_from_there_Å": 0.36, "initial-state_shift_in_r²SCAN_eV": -0.82, "of_which_the_change_from_the_perfect_film_eV": -0.38, "absorption_in_the_perfect_film": {"cross-section_in_Mb_at_every_0.5_eV_from_528_eV": {"r²SCAN, whole hole": "0.00 0.00 0.00 0.00 0.00 0.00 0.02 0.08 0.21 0.42 0.65 0.84 0.95 1.07 1.07 0.89 0.73 0.72 0.68 0.60 0.53 0.53 0.59 0.62 0.63 0.66 0.71 0.67 0.58 0.52 0.46 0.42 0.43 0.41 0.36 0.33 0.35 0.36 0.38 0.38 0.37", "r²SCAN, half a hole": "0.00 0.00 0.00 0.00 0.00 0.01 0.03 0.08 0.17 0.32 0.55 0.78 0.93 1.09 1.19 1.04 0.87 0.83 0.80 0.74 0.66 0.66 0.69 0.73 0.74 0.80 0.83 0.77 0.76 0.68 0.58 0.57 0.56 0.50 0.45 0.43 0.43 0.42 0.43 0.43 0.43", "LAK, whole hole": "0.00 0.00 0.00 0.00 0.00 0.01 0.04 0.13 0.28 0.47 0.65 0.77 0.90 1.06 1.04 0.84 0.70 0.70 0.64 0.55 0.50 0.51 0.57 0.60 0.61 0.63 0.67 0.64 0.56 0.51 0.46 0.42 0.42 0.40 0.34 0.33 0.35 0.37 0.37 0.36 0.35"}, "peaks_in_eV_(and_Mb)": {"r²SCAN, whole hole": "534.7 (1.10), 541.1 (0.72)", "r²SCAN, half a hole": "534.9 (1.19), 540.9 (0.83)", "LAK, whole hole": "534.7 (1.08), 541.1 (0.67)"}, "edge_eV": {"r²SCAN, whole hole": 532.12, "r²SCAN, half a hole": 532.3, "LAK, whole hole": 531.92}, "mean_energy_eV": {"r²SCAN, whole hole": 538.83, "r²SCAN, half a hole": 539.17, "LAK, whole hole": 538.78}}, "absorption_with_the_defect": {"cross-section_in_Mb_at_every_0.5_eV_from_528_eV": {"r²SCAN, whole hole": "0.00 0.00 0.00 0.00 0.00 0.00 0.03 0.11 0.24 0.44 0.71 0.82 0.81 0.87 0.85 0.76 0.76 0.72 0.64 0.60 0.61 0.65 0.68 0.71 0.79 0.81 0.71 0.54 0.46 0.40 0.36 0.38 0.41 0.39 0.33 0.29 0.31 0.34 0.37 0.42 0.47", "r²SCAN, half a hole": "0.00 0.00 0.00 0.00 0.00 0.01 0.05 0.12 0.21 0.33 0.59 0.77 0.79 0.89 0.92 0.87 0.82 0.78 0.76 0.70 0.67 0.71 0.75 0.84 0.98 1.04 0.91 0.72 0.61 0.52 0.50 0.51 0.52 0.48 0.39 0.36 0.37 0.38 0.41 0.47 0.51", "LAK, whole hole": "0.00 0.00 0.00 0.00 0.00 0.01 0.05 0.15 0.30 0.50 0.70 0.75 0.77 0.86 0.84 0.78 0.76 0.67 0.58 0.55 0.56 0.63 0.67 0.69 0.77 0.78 0.67 0.51 0.43 0.39 0.36 0.38 0.40 0.38 0.32 0.29 0.31 0.35 0.37 0.42 0.46"}, "peaks_in_eV_(and_Mb)": {"r²SCAN, whole hole": "534.7 (0.89), 540.3 (0.82), 544.0 (0.41)", "r²SCAN, half a hole": "534.8 (0.93), 540.4 (1.04)", "LAK, whole hole": "534.7 (0.87), 540.3 (0.80), 544.0 (0.40)"}, "edge_eV": {"r²SCAN, whole hole": 532.02, "r²SCAN, half a hole": 532.22, "LAK, whole hole": 531.86}, "mean_energy_eV": {"r²SCAN, whole hole": 538.84, "r²SCAN, half a hole": 539.19, "LAK, whole hole": 538.8}}, "change_from_the_perfect_film_eV": {"edge": {"r²SCAN, whole hole": -0.1, "r²SCAN, half a hole": -0.08, "LAK, whole hole": -0.06}, "mean energy": {"r²SCAN, whole hole": 0.01, "r²SCAN, half a hole": 0.03, "LAK, whole hole": 0.02}}, "run_times": ["r²SCAN ground state, with core levels and field gradients, in VASP, 2 runs (173 to 174 atoms): 581 to 633 s each on 16 vCPUs (Intel Xeon).", "r²SCAN single point with a core hole, and its absorption at that density, in VASP, 2 runs (173 to 174 atoms): 1,589 to 1,763 s each on 16 vCPUs (Intel Xeon).", "r²SCAN single point with half a core hole, and its absorption at that density, in VASP, 2 runs (173 to 174 atoms): 1,247 to 2,182 s each on 16 vCPUs (AMD EPYC).", "LAK single point with a core hole, and its absorption at that density, in VASP, 2 runs (173 to 174 atoms): 1,735 to 1,765 s each on 16 vCPUs (AMD EPYC, Intel Xeon).", "LAK ground state, with core levels and field gradients, in VASP, 2 runs (173 to 174 atoms): 812 to 815 s each on 16 vCPUs (AMD EPYC)."]}